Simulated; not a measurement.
{"material": "amorphous Hf₈₅Si₁₅ oxynitride with 42% N", "nominal_atomic_percent": {"Hf": 32.04, "N": 26.17, "O": 36.14, "Si": 5.65}, "how_its_cells_were_made": "The learned potential PET-MAD-S 1.6 cooled 6 melts of about 100 atoms (starting temperature 4400 to 4500 K) at 97 to 300 K/ps, with its pressure corrected to DFT's, to 45% of their starting temperature, and then to 300 K in a few ps. VASP, in r²SCAN+rVV10 without spin, then relaxed each glass's atoms and volume at 0 K. Springs kept the hot anions from pairing. So fast a quench leaves more disorder than a real glass has, and the composition may really crystallise or unmix.", "cell": "Number 4 of 6. One cell's values scatter about the glass's.", "atoms_in_the_cell": {"Hf": 32, "N": 26, "O": 37, "Si": 6}, "structure": {"method": "A learned potential's quench, last relaxed in r²SCAN+rVV10 by our DFT code.", "cubic_cell_side_angstrom": 10.709, "positions_angstrom": {"Hf": [[4.86, 1.54, 9.7], [7.15, 1.61, 1.31], [2.76, 8.32, 0.94], [5.25, 6.56, 2.02], [9.13, 9.03, 6.41], [7.99, 10.08, 3.52], [7.25, 3.75, 7.17], [1.18, 7.01, 6.23], [3.98, 4.88, 5.55], [6.83, 3.47, 4.11], [8.49, 0.46, 9.14], [0.59, 4.39, 7.65], [7.08, 6.68, 4.88], [4.85, 0.23, 3.29], [6.77, 8.89, 0.47], [9.48, 3.8, 10.16], [2.58, 5.1, 10.16], [1.8, 10.41, 4.8], [9.79, 1.6, 6.24], [10.09, 7.69, 3.62], [10.09, 2.61, 2.66], [4.12, 3.24, 1.91], [10.35, 10.44, 0.98], [1.86, 2.77, 4.98], [1.79, 5.44, 2.67], [5.8, 4.71, 9.84], [0.73, 9.32, 8.58], [8.73, 6.39, 8.34], [1.64, 2.03, 10.27], [3.49, 7.53, 8.22], [8.34, 5.51, 1.83], [6.5, 0.59, 6.42]], "N": [[7.21, 7.28, 1.52], [10.23, 7.85, 7.7], [6.13, 4.92, 5.65], [3.46, 1.32, 0.8], [8.72, 3.35, 5.28], [3.07, 2.1, 8.82], [5.67, 2.16, 2.96], [7.61, 7.43, 6.77], [4.5, 5.07, 0.86], [0.65, 2.72, 6.66], [1.72, 6.51, 0.61], [3.5, 9.46, 4.14], [0.41, 4.03, 3.88], [8.82, 1.91, 10.51], [0.71, 1.51, 1.53], [6.47, 10.37, 2.02], [9.17, 4.34, 8.11], [3.36, 4.3, 3.7], [4.18, 5.79, 9.01], [8.33, 8.31, 4.46], [2.38, 0.75, 6.28], [0.85, 3.8, 9.61], [10.01, 10.61, 7.64], [3.24, 7.1, 2.73], [2.81, 1.28, 3.48], [10.11, 6.71, 1.88]], "O": [[4.78, 8.28, 0.76], [4.84, 0.79, 7.57], [2.04, 8.66, 7.14], [2.75, 8.72, 9.64], [7.7, 4.78, 0.05], [0.67, 0.29, 9.89], [7.17, 7.86, 9.35], [5.84, 3.09, 8.61], [8.85, 0.9, 2.38], [6.11, 10.4, 4.71], [8.06, 3.28, 2.44], [8.66, 9.82, 10.7], [8.47, 0.19, 5.32], [6.54, 5.26, 3.03], [7.96, 1.71, 7.53], [0.24, 1.29, 4.46], [1.83, 9.94, 1.75], [3.67, 2.97, 6.24], [10.07, 4.17, 1.35], [9.86, 6.21, 10.03], [2.25, 3.8, 1.14], [6.28, 2.37, 5.73], [5.13, 8.48, 7.62], [0.26, 8.88, 5.22], [6.47, 0.35, 10.02], [7.38, 9.82, 7.66], [1.73, 6.2, 8.23], [8.88, 5.72, 4.02], [6.87, 5.42, 8.29], [9.91, 9.43, 2.67], [5.68, 2.82, 0.37], [3.42, 6.99, 5.62], [2.01, 4.92, 6.12], [0.29, 8.58, 10.65], [10.23, 5.63, 6.13], [5.42, 7.47, 4.07], [1.07, 6.69, 4.18]], "Si": [[9.83, 4.6, 4.88], [3.42, 1.64, 7.22], [6.68, 8.3, 7.87], [2.24, 0.86, 1.96], [3.79, 7.84, 4.2], [0.07, 7.0, 0.39]]}}, "density": {"method": "The volume that VASP's r²SCAN+rVV10 gave after the learned potential's quench.", "known_error": "It was 4% from the measured density (root mean square) in 45 oxide glasses and dense films.", "g_per_cm3": 9.24}, "thermal_conductivity": {"method": "Calculated by the harmonic theory of Allen and Feldman, in r²SCAN+rVV10 without spin, by our plane-wave PAW DFT code. That relaxed the cell's atoms again at its volume, to 0.003 eV/Å, and found its force constants by perturbation theory, at 500 eV and Γ. They were interpolated to 4×4×4 wavevectors, with the long-ranged forces of the Born charges. A mode's diffusivity sums its couplings to the others by the heat flux, and we gave that sum's delta function a Gaussian's standard deviation of 1.2 meV, which is four spacings of the lower half of the modes. The modes have Bose–Einstein statistics, and the structure is frozen at every temperature. Anharmonicity, the long free paths of sound waves, any electrons' heat and a film's interfaces are left out.", "known_error": "It usually reads low, and it failed its check on films. For about 55 bulk oxide glasses at room temperature, it gave a median 0.8 of the measured value, and 0.65 to 1.1 for eight in ten. About a quarter of those were measured as diffusivities, which we multiplied by our own heat capacities. For 19 oxide and nitride films the median was 0.8 too, but that range was 0.5 to 1.6, and it predicted the changes between one laboratory's films no better than assuming none. In–Zn and In–Ga–Zn oxides read 0.45 to 0.75, and no oxide of Hf or Zr could be checked. Other temperatures are nearly unchecked, and the cold values can be much lower still, as Si₃N₄'s was at 100 K.", "at_300_k_w_per_m_k": 0.779, "along_x_y_and_z_at_300_k_w_per_m_k": [0.793, 0.751, 0.792], "by_temperature_w_per_m_k": {"100 K": 0.381, "150 K": 0.524, "200 K": 0.636, "250 K": 0.718, "300 K": 0.779, "400 K": 0.855, "500 K": 0.899, "600 K": 0.925}}, "dielectric_response": {"method": "Perturbation theory in r²SCAN+rVV10 by our DFT code, on a shifted 2×2×2 mesh, with the ions' part from the harmonic modes at Γ. One soft mode can dominate that part in a cell.", "known_error": "These weren't themselves checked against measurements. In 356 oxide cells both constants were a median 2% above those of a method in VASP, whose static constant erred by about 25% against measured oxides. That one was 1.6 to 1.8 times too high for five of nine films with much La or Zr, and only 0.4 to 0.6 of the four highest measured constants, those of Nb₂O₅, SrTa₂O₆, LaLuO₃ and a bismuth borate.", "electronic_dielectric_constant": 5.44, "static_dielectric_constant": 21.0, "mean_born_charges_e": {"Hf": 4.84, "N": -3.12, "O": -2.58, "Si": 3.61}}, "notes_on_the_results": {"remarks": ["2 of the 6 melts showed Bragg peaks at first, and ended amorphous only when cooled again, faster."]}, "run_times": ["r²SCAN+rVV10 relaxation, perturbation theory with a field and Allen–Feldman sums in our DFT code (101 atoms): 800 s on 16 vCPUs (AMD EPYC)."]}